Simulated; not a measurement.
{"step": "AlH2F* → AlH2* + F*", "face": "NiAl(100)", "about": "Part of a network of reactions for the thermal atomic layer deposition of NiAl on itself. The slab was cut from the crystal at rev-vdW-DF2's lattice (a = 2.881 Å), and is 8.6 Å thick, with its lowest 57% of atoms held and Al outermost. In rev-vdW-DF2 its surface energy is 26% above that of the lowest face that was tried, (110), at chemical potentials midway between those of the film's equilibria with its two neighbouring solids. In rev-vdW-DF2's tests of this slab with Cl, CO and an adatom, a finer k-mesh than the energies' moved an energy of adsorption by up to 0.02 eV (1.4%), a wider cell (where the site was the same) by 0.007 eV (0.4%), and more held layers by 0.03 eV (1.9%), where the percentages are of those energies' mean size.", "method": "Plane-wave PAW DFT in our DFT code. rev-vdW-DF2 made the structures and vibrations, from starts that learned potentials proposed, and r²SCAN+rVV10, optB88-vdW and RPBE are single points on those structures. optB88-vdW is close kin to rev-vdW-DF2, so their agreement shows little, and RPBE has no dispersion, so it binds large fragments too weakly. A star marks what is adsorbed. Each fragment is alone in its cell on a clean face, where a film that grows is crowded and rough. Energies are electronic, with no zero-point energy unless they say so. The slab is Al48Ni36, with its lowest 48 atoms held, in a cell of 1.00 nm² by 25 Å, with a dipole correction. Its k-mesh is 2×2 shifted for structures and 3×3 shifted for energies, which are extrapolated from a Gaussian smearing of 0.2 eV. Each energy had a search for lower electronic states. rev-vdW-DF2's also tested for a magnet, and the other methods have spin only where it found one. Wavenumbers are with the slab held still, so by the reduced mass the stretch of a bond to one of its atoms is too low, by up to about half where that atom is much the lighter. Reactants and products are each at their lowest found, and apart, from runs that aren't among those timed here. Free molecules and solids were relaxed in rev-vdW-DF2 too, in cells and meshes of their own, and each method has one cutoff for them and the slab. Atoms count as bonded within 1.22 times the sum of their covalent radii plus 0.1 Å, and hollows of different stacking aren't told apart.", "search": "The learned potential PET-MAD began 18 scans and 40 guesses with the bonds half made, and refined the lowest, which it also tried at 24 other places. Another learned potential climbed from 32 copies of the lowest tops. DFT tried 4 of the lowest paths, and a lower one may exist. Moves between sites and conformers are taken to be faster than the step. One calculator jumped between all these structures, which is the likely cause of any warning on its trajectory's energy.", "known_errors": ["Against 15 barriers of small molecules on Ru, Rh, Ir and NiAl, derived from measurements (three are those of functionals that match molecular beams, one of them RPBE), the mean absolute error was 0.41 eV (46% of the mean size) in rev-vdW-DF2, 0.50 (55%) in r²SCAN+rVV10, 0.35 (39%) in optB88-vdW and 0.16 (18%) in RPBE. On average rev-vdW-DF2 put the 7 from the gas 0.56 eV (77%) too low, the 5 splittings on the surface 0.29 eV (31%) too low and the 3 recombinations 0.28 eV (22%) too high. In rev-vdW-DF2, 29 differences between them of over 0.2 eV (0.87 on average) were 58% off, and 86% had the right sign. So rev-vdW-DF2 missed our pass mark (0.2 eV and 25%, with differences under 50% off and 85% right in sign). RPBE met it. Trends between faces are barely tested. No measured case had a halogen, a precursor or a large ligand, or was on Mo or a silicide.", "In all 26 whole reactions that were checked against tabulated enthalpies (of metal halides, carbonyls and RuO₄), all four methods put the way from the gaseous precursor to the film too far uphill, by a mean 1.6 to 1.9 eV a molecule (47% to 57% of the mean size). Their spread doesn't show this error, and how it's shared among the steps is unknown.", "A random 162 steps were searched again on PET-MAD alone, about three times as hard and from another seed. In rev-vdW-DF2 its top was over 0.1 eV lower (about 14% of a typical barrier) in 24, and that much higher in 11. Only 10 of the lower ones were converged saddles that lead to the products, and those were at most 0.5 eV lower.", "As a test of the program alone, VASP made r²SCAN+rVV10 single points on the same structures for 1099 steps of smaller fragments without spin. Its barriers differed from our DFT code's by a mean 0.004 eV (0.6% of their mean size), and by at most 0.03."], "outcome": "The top is a saddle that was converged on DFT's forces, with a negative curvature along its mode. DFT relaxations from its two sides gave the structures before and after it. Those could stop at 0.05 eV/Å, so either may be a shelf and no true minimum.", "top_above_the_reactants_eV": {"rev-vdW-DF2": 0.39, "r²SCAN+rVV10": 0.47, "optB88-vdW": 0.37, "RPBE": 0.55, "range": "0.18 eV, 40% of their mean size (0.10 eV without RPBE)"}, "top_above_the_free_molecule_eV": {"rev-vdW-DF2": -2.2, "r²SCAN+rVV10": -2.47, "optB88-vdW": -2.19, "RPBE": -1.63, "range": "0.84 eV, 40% of their mean size (0.28 eV without RPBE)", "signs": "agree"}, "reaction_energy_eV": {"rev-vdW-DF2": -0.1, "r²SCAN+rVV10": -0.1, "optB88-vdW": -0.15, "RPBE": -0.14, "range": "0.05 eV, 41% of their mean size (0.05 eV without RPBE)", "signs": "agree"}, "rates": {"about": "By transition-state theory, at kT/h over the highest in free energy of the top and the two sides, with no tunnelling, diffusion or count of equivalent paths. Where two fragments meet, a constant is per site, and is to be multiplied by both coverages. The adsorbate's atoms vibrate harmonically on a rigid slab, with imaginary modes and those under 50 cm⁻¹ raised to that, which understates the entropy of what is loosely bound.", "°C": [200, 300, 400], "forward": {"rev-vdW-DF2_zero_point_change_to_the_top_eV": -0.03, "rev-vdW-DF2_prefactor_over_the_top_at_300_°C_per_s": "1.6e+12", "log10_rate_constant_per_s": {"rev-vdW-DF2": [8.4, 9.0, 9.5], "r²SCAN+rVV10": [7.6, 8.4, 9.0], "optB88-vdW": [8.5, 9.2, 9.7], "RPBE": [6.6, 7.6, 8.3], "range": [1.9, 1.6, 1.4], "range_without_RPBE": [0.9, 0.8, 0.7]}}, "backward": {"rev-vdW-DF2_zero_point_change_to_the_top_eV": 0.01, "rev-vdW-DF2_prefactor_over_the_top_at_300_°C_per_s": "8.8e+11", "log10_rate_constant_per_s": {"rev-vdW-DF2": [6.6, 7.5, 8.1], "r²SCAN+rVV10": [5.8, 6.9, 7.6], "optB88-vdW": [6.3, 7.3, 7.9], "RPBE": [4.4, 5.7, 6.6], "range": [2.2, 1.8, 1.5], "range_without_RPBE": [0.8, 0.6, 0.5]}}, "from_the_gas": {"about": "Of an ideal gas that is trapped at every collision, and then either leaves or takes this step, on 15 sites a nm².", "collisions_per_site_and_s_at_10_Pa": [12000.0, 11000.0, 9800.0], "log10_chance_per_collision": {"rev-vdW-DF2": [0.0, 0.0, 0.0], "r²SCAN+rVV10": [0.0, 0.0, 0.0], "optB88-vdW": [0.0, 0.0, 0.0], "RPBE": [0.0, 0.0, 0.0], "range": [0.0, 0.0, 0.0], "range_without_RPBE": [0.0, 0.0, 0.0]}}}, "in_rev-vdW-DF2": {"apart": {"AlH2F*": "Al to 4 Al; H to 1 Al (×2)", "AlH2*": "Al to 4 Al; H to 1 Al", "F*": "F to 1 Al"}, "along_the_path": {"before": {"eV_against_the_top_on_the_structures_mesh": -0.41, "parting_Al1–F2_Å": 1.95, "bonded": "Al to 4 Al and 1 Ni; F to 1 Al; H to 1 Al (×2)"}, "top": {"eV_against_the_top_on_the_structures_mesh": 0.0, "parting_Al1–F2_Å": 3.1, "bonded": "Al to 4 Al; F to 2 Al; H to 1 Al (×2)"}, "after": {"eV_against_the_top_on_the_structures_mesh": -0.09, "parting_Al1–F2_Å": 3.44, "bonded": "Al to 4 Al; F to 2 Al; H to 1 Al (×2)"}}, "at_the_top": {"bonds_to_the_slab_Å": {"Al1–Al(s)": [2.65, 2.74, 2.9, 2.98], "F2–Al(s)": [1.78, 2.35], "H3–Al(s)": [1.78], "H4–Al(s)": [1.73]}, "own_bonds_Å": {"Al1–H3": 1.77, "Al1–H4": 1.75}, "bader_charge_e": -1.84, "bader_charges_e": {"Al1": 0.77, "F2": -0.95, "H3": -0.81, "H4": -0.85}, "work_function_eV": {"clean": 4.22, "with_it": 4.29}, "largest_move_of_a_slab_atom_Å": 0.16, "wavenumbers_cm-1": "116i 134 152 176 207 448 525 672 1069 1164 1193 1318", "structure_Å": "Al1 0.00 0.00 1.87; F2 -3.06 0.24 1.48; H3 -0.54 1.68 1.75; H4 1.66 0.55 1.69; Al(s) -0.61 2.16 0.04; Al(s) 1.91 0.56 -0.02; Al(s) -2.28 -0.30 -0.03; Al(s) 0.12 -1.95 0.07; Al(s) -4.54 1.31 0.00"}}, "notes": ["No barrier was sought between the gas and its adsorbed state."], "run_times": ["a search for a fragment's poses with the learned potential PET-MAD (88 atoms): 180 s on 16 vCPUs (Intel Xeon).", "a search for a step's saddles with the learned potential PET-MAD (88 atoms): 598 s on 16 vCPUs (AMD EPYC).", "rev-vdW-DF2 search for a saddle and its ends in our DFT code, with the learned potential PET-MAD choosing the steps, 2 runs (88 atoms): 466 to 590 s each on 16 vCPUs (AMD EPYC, Intel Xeon).", "rev-vdW-DF2 relaxation of a slab in our DFT code (84 atoms): 53 s on 16 vCPUs (Intel Xeon).", "rev-vdW-DF2 single point on a slab in our DFT code, with a search for lower electronic states, 3 runs (84 to 88 atoms): 25 to 760 s each on 16 vCPUs (AMD EPYC, Intel Xeon).", "r²SCAN+rVV10 single point on a slab in our DFT code, with a search for lower electronic states, 2 runs (84 to 88 atoms): 214 to 335 s each on 16 vCPUs (Intel Xeon).", "optB88-vdW single point on a slab in our DFT code, with a search for lower electronic states, 2 runs (84 to 88 atoms): 37 to 62 s each on 16 vCPUs (AMD EPYC, Intel Xeon).", "RPBE single point on a slab in our DFT code, with a search for lower electronic states, 2 runs (84 to 88 atoms): 24 to 58 s each on 16 vCPUs (AMD EPYC, Intel Xeon).", "searches for saddles and their ends with a learned potential, and not DFT (88 atoms): 15 s on one shared H100.", "rev-vdW-DF2 force constants of an adsorbate by finite differences in our DFT code (88 atoms): 216 s on 16 vCPUs (AMD EPYC)."]}